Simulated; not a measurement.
{"formula": "VMn3Ru4", "space_group": "Pmmm", "property": "optical response and colour of a metal", "method": {"name": "r²SCAN", "program": "dft", "known_error": "In our tests on 21 metals, its reflectance near 633 nm missed the measured one by 4 percentage points in the median, but by 19 to 28 in copper, TiN and AuAl₂, and in an earlier test by 38 in VN."}, "notes": ["The spectrum is that of independent particles, without local fields or spin–orbit coupling. The free electrons' damping isn't calculated, but taken as 0.1 eV. The transitions between bands are smeared by 0.1 eV, and their lifetimes, which would smooth peaks and dips, are left out.", "A reflectance is a flat surface's at normal incidence, and the colour is that of its mirror reflection in daylight. They and ε are means over polarisations. The film is free-standing and has that mean ε, and the sunlight is AM1.5G. The sphere is far smaller than the wavelength, and a value for a range is a mean over photon energy.", "These are the figures of the magnetic order that is given, and can change much with that order. The plasma energy and colour can be far off if the moments are false.", "The lowest plasmon is taken as the first energy at which ε₁ rises through zero with an ε₂ under 2, or under 5 if that zero is sharp. The strongest peak of energy loss can lie far higher. Over 8 eV ε₁ often grazes zero, so the plasmon can be many eV wide, and another zero could have counted. Its energy hasn't been tested against measurement.", "The remaining notes are on the crystal's structure and ground state.", "r²SCAN can give a metal moments that are too large, or that the real one lacks, and can choose the wrong order.", "r²SCAN's large moments on Mn made several metals' volumes over 5% too large in our tests."], "values": {"unscreened_plasma_energy_of_free_electrons_eV": 4.53, "least_unscreened_plasma_energy_over_polarisations_eV": 4.21, "polarisation_of_plasmon_and_onset": "along a", "lowest_plasmon_eV": 9.87, "interband_onset_eV": null, "reflectance_percent": {"450 nm": 62, "550 nm": 61, "633 nm": 60, "650 nm": 60}, "permittivity_at_633_nm": {"ε1": 6.4, "ε2": 35}, "interband_ε2": {"0.5 eV": 78, "0.75 eV": 45, "1 eV": 39, "1.25 eV": 35, "1.5 eV": 35, "2 eV": 35, "3 eV": 25, "5 eV": 10}, "colour_CIELAB": {"L*": 82, "a*": -1, "b*": -1, "C*": 1}, "sunlight_absorbed_by_an_opaque_piece_percent": 37, "daylight_through_a_10_nm_film_percent": 11, "width_of_hyperbolic_range_eV": 0.0, "absorption_of_a_small_sphere_in_water_um2_per_um3": {"400 to 700 nm": 8.3, "700 to 1350 nm": 3.6}, "mean_interband_ε2_from_800_to_2500_nm": 43}, "structure": {"cell": {"a": 3.014, "b": 4.228, "c": 8.446}, "sites": [["V", "1a", 0, 0, 0], ["Mn", "1c", 0, 0, 0.5], ["Mn", "2r", 0, 0.5, 0.2524], ["Ru", "1f", 0.5, 0.5, 0], ["Ru", "1h", 0.5, 0.5, 0.5], ["Ru", "2s", 0.5, 0, 0.2411]], "relaxed_in": "r²SCAN", "starting_structure": "a calculated one from the Alexandria database"}, "ground_state": {"method": "r²SCAN", "program": "dft", "energy_above_hull_meV_per_atom": 0, "magnetic_order": "ferromagnetic"}, "notes_on_the_results": {"notes": ["The free electrons' plasma energy is 4.53 eV (4.9 along a, 4.5 along b and 4.2 along c). The plasmon is given for light polarised along a, where the crystal conducts best. That polarisation's ε₁ first rises through zero at 1.01 eV, but with an ε₂ of 38 that is too damped to count as a plasmon. The lowest zero that is sharp, or has little loss, is the plasmon at 9.87 eV.", "For light polarised along a, the ε₂ of the transitions between bands is already over 1 at 0.3 eV, the lowest energy that is looked at, so no onset is given. A clear window, in which it stays under 1 just above the plasmon, is looked for only where the plasmon lies under 5 eV.", "The absorption of a small sphere of it in water has no strong, clear peak between 0.5 and 5 eV, but rises to 44 μm² per μm³ by 5 eV. The sphere's plasmon needs ε₁ near −3.5 and a small ε₂.", "From 2.26 eV to 2.65 eV, ε₁ is negative for one polarisation and positive for another, and that is the widest of several such stretches. But to count as hyperbolic it has to be larger in size than ε₂ in both, and no such range is 0.05 eV wide. Within that stretch it comes nearest at 2.41 eV, where ε is 2.3 + 31i along a, −2.4 + 32i along b and −1.6 + 37i along c."]}, "run_times": {"this_property": ["r²SCAN single point with independent-particle optics (8 atoms, 768 k-points, 145 bands, k·p interpolation between the k-points, spin-polarised): 83 s on 16 vCPUs (AMD EPYC)."]}}